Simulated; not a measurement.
{"formula": "Ti3NiRhIrGa3", "space_group": "P-6", "property": "Bader charges", "method": {"name": "r²SCAN, with Bader's analysis of the density", "program": "our DFT code", "known_error": "In our tests on over 100 crystals, our DFT code's and VASP's mean charges of an element differed by 0.01 e in the median, and by about 0.3 e at most, in perchlorates, where our DFT code's match a calculation with all the electrons."}, "notes": ["A Bader charge is not an oxidation state: in a salt it's usually smaller, and in an alloy it also counts how the atoms share the space.", "Our own script averages the atoms' charges, and gives any maximum of the density on a bond between two like atoms of a non-metal or metalloid to those atoms.", "Electrons between the atoms, as in an electride, count as an atom's unless the density has a maximum there.", "The values leave out spin–orbit coupling."], "values": {"mean_charges_e": {"Ti": 1.47, "Ni": -0.86, "Rh": -1.52, "Ir": -1.81, "Ga": -0.07}, "mean_basin_volumes_Å3": {"Ti": 9.8, "Ni": 14.3, "Rh": 20.3, "Ir": 22.2, "Ga": 14.7}}, "structure": {"cell": {"a": 7.082, "c": 3.002}, "sites": [["Ti", "3j", 0.3852, 0.0008, 0], ["Ni", "1a", 0, 0, 0], ["Rh", "1d", "1/3", "2/3", 0.5], ["Ir", "1f", "2/3", "1/3", 0.5], ["Ga", "3k", 0.0025, 0.7311, 0.5]], "relaxed_in": "r²SCAN", "starting_structure": "a calculated one from the Open Quantum Materials Database"}, "ground_state": {"method": "r²SCAN", "program": "our DFT code", "energy_above_hull_meV_per_atom": 0, "magnetic_order": "none"}, "run_times": {"this_property": ["Our DFT code, r²SCAN single point with Bader charges (9 atoms, 784 k-points): 48 s on 4 vCPUs (AMD EPYC)."]}}